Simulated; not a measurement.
{"material": "amorphous SiO₂/largely crystalline HfO₂ with an oxide layer of 50% Bi and 50% Zr", "family": "dipole layers between amorphous silica and largely crystalline hafnia", "design": {"dopant": "Bi", "codopant": "Zr", "share": 50}, "added_cations_1e14_per_cm2": {"Bi": 3.63, "Zr": 3.63}, "method": "Learned potentials made this structure. NEP89 quenched the two films, and PET-MAD relaxed them, and then, with every mass set to 25 u, melted the middle of the stack at 5000 K, held it at 3200 K for 4.5 ps, cooled it to 1400 K in 9 ps and then to 100 K, and relaxed it. r²SCAN at 500 eV (PAW, Γ point, dipole correction) then relaxed it for up to 12 steps, towards 0.12 eV/Å. Atoms tagged 0 stayed where the potentials put them, and those tagged 2 moved as one body. The undoped stacks' and crystalline oxides' values were calculated beforehand in the DFT code, with the same PAW files. A threshold shift is the vacuum step of a blank, which is the same stack with a layer of HfO₂, less this stack's.", "check_against_measurements": "This method missed its check: for six elements, differences between mean shifts were 0.32 V off, where 0.25 was allowed and predicting no change gives 0.44. That supports a large change's direction, and not its size. The other quantities are unchecked. No measured shift was compared for Bi. No measured shift was compared for Zr.", "limits": "There is no silicon channel, gate metal or fixed charge, and the layer was put at the interface by hand. The potentials have no explicit long-range electrostatics. PET-MAD's energies favour large dipoles more than r²SCAN's do, so it probably exaggerates differences between layers. The slab's free faces can set its gap. The melt's height is fixed by an assumed volume for each oxide, which the added thickness mostly repeats.", "note": "This is one small glass. Its step scatters from glass to glass by 0.6 to 1.2 V, depending on the layer, so only the mean of many is a prediction. A state's shares are as the DFT code divides it among the atoms, and another division would give other shares.", "zero_of_the_shifts": "The blank only adds HfO₂ to HfO₂, which should shift nothing, yet its vacuum step lies 0.26 ± 0.05 V from that of the stack with no layer, for an unknown cause. So the zero of these shifts is unsure by about that much, and those from the blank were mostly more negative than the measured ones.", "threshold_shift_of_all_cells_V": {"mean": -0.333, "standard_error": 0.068, "cells": 127, "mean_from_the_stack_with_no_layer": -0.069}, "r2SCAN": {"vacuum_step_hafnia_less_silica_eV": -1.544, "slab_gap_eV": 3.933, "highest_filled_state_shares": {"Si": 0.01, "O": 0.85, "Hf": 0.02, "Bi": 0.12, "Zr": 0.01}, "lowest_empty_state_shares": {"Si": 0.01, "O": 0.45, "Hf": 0.07, "Bi": 0.43, "Zr": 0.04}, "threshold_shift_V": -0.478, "largest_force_left_eV_per_angstrom": 0.094, "dopants": {"Bi": {"effective_coordination_number": 3.9, "oxygen_bond_angstrom": 2.179, "share_of_its_oxygens_on_Si": 0.38, "share_of_its_oxygens_on_Hf": 0.56}, "Zr": {"effective_coordination_number": 5.35, "oxygen_bond_angstrom": 2.095, "share_of_its_oxygens_on_Si": 0.25, "share_of_its_oxygens_on_Hf": 0.65}}, "Si_O_Si_bridges": 43, "oxygens_on_one_Si": 10, "O_O_bonds": 0}, "structure_from_the_learned_potentials": {"cell_angstrom": [10.5, 10.5, 29.0], "elements": "Si O O Si O O Si O O O O O O O O O O O Si Si O Si O O O O Si Si O O Si O O Si Si O Si O Si Si O O O O Si Si O O O O O O O Si Si O O O Si Si Si O O Si O O O Si O O O Si O Hf Hf O Hf O O O Hf O O Hf O O O O O O Hf Hf Hf O O O O Hf O Hf Hf O O Hf Hf O O Hf O Hf Hf O Hf O Hf O Hf O O O O O Hf O O Hf O O O Hf O O O O O O O O O O O Hf O Hf O O O Bi O O Bi O O Zr O O Bi O Zr O Zr Bi O O O Zr", "tags": "1101100101110010011011110110010001000101000001111001001000110110100010101112221221122122211212112222111212211222211211112211221211212112212211121111111111111111111111", "positions_angstrom": [[4.381, 9.858, 11.3], [3.633, 6.82, 9.471], [6.627, 9.704, 5.207], [9.987, 1.898, 12.224], [7.928, 8.371, 13.345], [6.718, 4.893, 7.401], [4.509, 2.993, 8.114], [5.891, 2.902, 8.956], [7.6, 8.615, 7.499], [9.966, 3.155, 13.274], [5.319, 5.95, 11.306], [9.14, 8.861, 9.716], [5.556, 5.339, 5.064], [1.045, 4.351, 5.725], [3.259, 0.376, 11.85], [8.348, 3.036, 8.064], [1.243, 9.675, 5.338], [7.378, 4.72, 10.003], [1.15, 6.109, 10.948], [0.204, 8.68, 6.114], [4.102, 8.301, 11.681], [0.133, 3.479, 14.727], [2.895, 2.863, 12.771], [1.017, 7.388, 9.914], [4.457, 6.346, 7.183], [8.826, 0.868, 12.808], [3.972, 6.812, 11.051], [7.862, 9.688, 6.284], [9.864, 2.401, 6.027], [0.914, 4.719, 10.152], [4.021, 10.445, 8.224], [7.293, 3.114, 5.616], [2.915, 6.08, 5.091], [0.806, 3.143, 9.748], [3.371, 5.82, 8.246], [4.822, 3.277, 6.535], [7.117, 3.914, 8.645], [10.028, 2.501, 10.659], [1.555, 5.878, 5.98], [6.876, 6.03, 10.823], [3.652, 4.265, 8.664], [3.831, 10.454, 5.103], [1.917, 5.953, 7.561], [3.85, 1.557, 8.313], [6.113, 4.17, 6.062], [2.323, 1.694, 11.841], [6.908, 7.297, 9.78], [9.328, 6.345, 14.429], [4.305, 9.874, 9.682], [1.891, 1.73, 5.956], [5.171, 9.845, 7.242], [2.064, 2.284, 10.337], [8.015, 0.734, 6.772], [0.844, 2.901, 6.461], [8.007, 6.762, 13.562], [9.223, 9.119, 5.606], [2.683, 10.059, 7.388], [0.941, 3.118, 8.074], [10.364, 8.004, 8.987], [8.07, 7.915, 8.863], [2.395, 0.167, 5.901], [0.147, 6.383, 12.151], [1.253, 2.31, 15.154], [8.362, 2.306, 6.593], [0.901, 1.118, 12.403], [4.749, 7.971, 5.184], [0.517, 7.113, 5.723], [4.431, 6.442, 5.569], [9.286, 6.845, 8.469], [0.293, 8.938, 7.722], [1.259, 4.658, 14.595], [5.069, 9.499, 5.643], [1.695, 0.896, 17.858], [6.529, 2.155, 19.829], [9.079, 0.503, 18.23], [3.653, 9.127, 22.117], [4.771, 7.379, 22.406], [6.136, 0.376, 23.878], [2.7, 9.391, 19.292], [3.652, 5.632, 22.117], [4.768, 0.378, 22.403], [4.78, 5.413, 18.143], [4.098, 5.208, 14.977], [7.434, 9.121, 23.506], [3.653, 2.13, 22.115], [10.068, 7.372, 20.342], [8.904, 5.625, 22.117], [6.18, 2.122, 21.919], [8.578, 0.372, 23.928], [7.437, 7.437, 19.589], [0.818, 8.907, 19.79], [2.186, 9.126, 23.51], [0.459, 5.587, 19.682], [3.329, 3.88, 23.929], [6.654, 3.822, 16.287], [5.011, 3.931, 20.263], [8.578, 3.87, 23.927], [4.768, 3.88, 22.403], [8.583, 7.374, 23.934], [7.431, 2.121, 23.504], [5.661, 2.045, 16.322], [6.796, 0.403, 15.022], [10.104, 8.996, 18.183], [2.183, 2.128, 23.505], [5.747, 5.704, 15.951], [0.887, 3.878, 23.879], [8.905, 9.121, 22.117], [3.697, 0.471, 18.565], [1.802, 4.234, 18.851], [10.022, 7.373, 22.409], [10.018, 3.873, 22.404], [0.934, 9.117, 21.926], [7.434, 5.622, 23.506], [10.46, 0.389, 20.067], [6.497, 9.304, 19.866], [3.335, 7.38, 23.936], [0.886, 2.262, 19.626], [4.932, 7.282, 20.197], [7.709, 0.509, 19.995], [5.136, 9.28, 18.385], [6.182, 9.12, 21.922], [6.141, 7.374, 23.88], [3.703, 3.688, 18.608], [2.908, 2.058, 19.635], [6.137, 3.876, 23.878], [2.183, 5.628, 23.509], [5.072, 0.401, 20.29], [0.93, 2.122, 21.921], [7.483, 1.805, 17.653], [8.409, 3.872, 17.463], [6.181, 5.623, 21.921], [0.103, 9.076, 14.358], [0.931, 5.622, 21.924], [10.263, 3.818, 20.378], [4.947, 2.346, 14.452], [3.329, 0.379, 23.928], [8.903, 2.121, 22.114], [8.03, 8.392, 16.011], [0.892, 7.373, 23.884], [0.888, 0.378, 23.879], [7.468, 3.934, 19.426], [6.284, 5.654, 19.601], [1.82, 7.041, 19.393], [10.019, 0.372, 22.404], [7.255, 5.88, 17.582], [4.53, 0.304, 16.605], [9.71, 5.695, 18.109], [1.23, 0.297, 15.867], [5.78, 10.345, 11.945], [9.841, 2.401, 18.287], [6.47, 1.461, 13.056], [7.863, 6.123, 12.067], [3.746, 3.068, 16.652], [8.597, 7.512, 17.829], [5.227, 7.667, 16.256], [7.549, 9.5, 18.057], [0.787, 6.871, 14.06], [5.133, 2.12, 18.388], [8.802, 9.738, 14.451], [9.634, 0.382, 16.209], [6.134, 9.347, 16.493], [3.674, 7.512, 18.437], [2.639, 6.119, 11.671], [9.507, 3.708, 15.834], [6.78, 6.155, 14.408], [3.161, 3.531, 14.666]]}, "structure_after_r2SCAN": {"cell_angstrom": [10.5, 10.5, 29.0], "elements": "Si O O Si O O Si O O O O O O O O O O O Si Si O Si O O O O Si Si O O Si O O Si Si O Si O Si Si O O O O Si Si O O O O O O O Si Si O O O Si Si Si O O Si O O O Si O O O Si O Hf Hf O Hf O O O Hf O O Hf O O O O O O Hf Hf Hf O O O O Hf O Hf Hf O O Hf Hf O O Hf O Hf Hf O Hf O Hf O Hf O O O O O Hf O O Hf O O O Hf O O O O O O O O O O O Hf O Hf O O O Bi O O Bi O O Zr O O Bi O Zr O Zr Bi O O O Zr", "tags": "1101100101110010011011110110010001000101000001111001001000110110100010101112221221122122211212112222111212211222211211112211221211212112212211121111111111111111111111", "positions_angstrom": [[4.184, 9.849, 11.303], [3.644, 6.804, 9.479], [6.627, 9.704, 5.207], [9.786, 2.106, 12.058], [7.868, 8.617, 12.982], [6.718, 4.893, 7.401], [4.509, 2.993, 8.114], [5.889, 2.905, 8.961], [7.6, 8.615, 7.499], [9.785, 3.417, 13.023], [5.316, 5.936, 11.305], [9.142, 8.826, 9.715], [5.556, 5.339, 5.064], [1.045, 4.351, 5.725], [2.871, 0.187, 11.755], [8.348, 3.036, 8.064], [1.243, 9.675, 5.338], [7.37, 4.717, 10.004], [1.139, 6.147, 10.911], [0.204, 8.68, 6.114], [4.05, 8.276, 11.686], [-0.051, 3.827, 14.454], [2.808, 2.757, 12.634], [1.07, 7.388, 9.828], [4.457, 6.346, 7.183], [8.559, 1.146, 12.564], [3.955, 6.785, 11.061], [7.862, 9.688, 6.284], [9.864, 2.401, 6.027], [0.892, 4.735, 10.164], [4.021, 10.445, 8.224], [7.293, 3.114, 5.616], [2.915, 6.08, 5.091], [0.744, 3.181, 9.697], [3.371, 5.82, 8.246], [4.822, 3.277, 6.535], [7.117, 3.914, 8.645], [9.893, 2.608, 10.49], [1.555, 5.878, 5.98], [6.86, 6.047, 10.783], [3.652, 4.265, 8.664], [3.831, 10.454, 5.103], [1.917, 5.953, 7.561], [3.85, 1.557, 8.313], [6.113, 4.17, 6.062], [2.113, 1.619, 11.762], [6.872, 7.283, 9.715], [9.236, 6.736, 14.323], [4.266, 9.872, 9.686], [1.891, 1.73, 5.956], [5.171, 9.845, 7.242], [1.92, 2.217, 10.264], [8.015, 0.734, 6.772], [0.844, 2.901, 6.461], [7.945, 7.048, 13.375], [9.223, 9.119, 5.606], [2.683, 10.059, 7.388], [0.941, 3.118, 8.074], [10.364, 7.989, 8.967], [8.072, 7.898, 8.847], [2.395, 0.167, 5.901], [0.111, 6.598, 12.043], [1.061, 2.69, 14.916], [8.362, 2.306, 6.593], [0.638, 1.254, 12.364], [4.749, 7.971, 5.184], [0.517, 7.113, 5.723], [4.431, 6.442, 5.569], [9.287, 6.831, 8.445], [0.293, 8.938, 7.722], [1.093, 4.989, 14.271], [5.069, 9.499, 5.643], [1.432, 1.307, 17.506], [6.3, 2.611, 19.44], [8.853, 0.948, 17.82], [3.379, 9.6, 21.703], [4.497, 7.852, 21.992], [5.862, 0.849, 23.464], [2.473, 9.854, 18.921], [3.378, 6.105, 21.704], [4.494, 0.85, 21.989], [4.515, 5.888, 17.731], [3.878, 5.615, 14.532], [7.16, 9.594, 23.093], [3.379, 2.602, 21.702], [9.801, 7.849, 19.912], [8.63, 6.098, 21.704], [5.906, 2.594, 21.506], [8.304, 0.844, 23.515], [7.175, 7.914, 19.243], [0.579, 9.384, 19.39], [1.912, 9.599, 23.097], [0.232, 6.054, 19.298], [3.055, 4.352, 23.516], [6.424, 4.298, 16.027], [4.74, 4.417, 19.857], [8.304, 4.343, 23.514], [4.494, 4.353, 21.99], [8.309, 7.846, 23.521], [7.157, 2.594, 23.09], [5.528, 2.476, 15.985], [6.602, 0.825, 14.698], [9.888, 9.451, 17.767], [1.909, 2.601, 23.092], [5.46, 6.126, 15.6], [0.613, 4.351, 23.466], [8.631, 9.594, 21.703], [3.451, 0.937, 18.16], [1.564, 4.707, 18.462], [9.748, 7.846, 21.995], [9.744, 4.346, 21.99], [0.66, 9.589, 21.512], [7.159, 6.095, 23.093], [10.199, 0.846, 19.676], [6.239, 9.775, 19.462], [3.061, 7.853, 23.523], [0.641, 2.726, 19.239], [4.648, 7.742, 19.781], [7.455, 0.965, 19.62], [4.885, 9.705, 17.971], [5.908, 9.592, 21.508], [5.867, 7.846, 23.466], [3.464, 4.151, 18.215], [2.661, 2.525, 19.224], [5.863, 4.349, 23.464], [1.909, 6.101, 23.096], [4.809, 0.862, 19.879], [0.656, 2.594, 21.508], [7.262, 2.247, 17.29], [8.198, 4.362, 17.127], [5.907, 6.096, 21.508], [-0.088, 9.395, 14.135], [0.657, 6.095, 21.51], [10.01, 4.292, 19.97], [4.92, 2.882, 14.12], [3.055, 0.852, 23.514], [8.628, 2.593, 21.7], [7.766, 8.812, 15.66], [0.618, 7.845, 23.471], [0.613, 0.851, 23.465], [7.217, 4.404, 19.068], [6.021, 6.129, 19.207], [1.6, 7.515, 19.083], [9.745, 0.845, 21.99], [6.994, 6.379, 17.254], [4.302, 0.78, 16.215], [9.466, 6.141, 17.727], [1.021, 0.656, 15.512], [5.452, 10.497, 12.045], [9.594, 2.846, 17.919], [6.222, 1.807, 12.719], [7.888, 6.2, 11.983], [3.531, 3.507, 16.273], [8.348, 7.969, 17.494], [4.957, 8.104, 15.814], [7.307, 9.958, 17.672], [0.695, 7.213, 13.918], [4.901, 2.582, 18.011], [8.604, 10.048, 14.119], [9.422, 0.809, 15.818], [5.872, 9.767, 16.092], [3.393, 7.985, 18.026], [2.614, 6.08, 11.659], [9.296, 4.125, 15.51], [6.663, 6.531, 14.182], [2.991, 3.885, 14.328]]}, "run_times": ["melt and quench of 2 cells with the learned potential PET-MAD, 64 runs (166 atoms): 2,964 to 5,564 s each on 4 vCPUs (AMD EPYC).", "r²SCAN relaxation, 128 runs (166 atoms): 110 to 725 s each on 16 vCPUs (AMD EPYC, Intel Xeon).", "HSE06 single point, 4 runs (166 atoms): 494 to 808 s each on 16 vCPUs (AMD EPYC, Intel Xeon)."]}